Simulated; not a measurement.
{"material": "amorphous SiO₂/largely crystalline HfO₂ with an oxide layer of Ga, at 3.6×10¹⁴ cations/cm²", "family": "thinner and thicker dipole layers between amorphous silica and largely crystalline hafnia", "design": {"dopant": "Ga", "codopant": null, "share": 50, "cations": 4}, "added_cations_1e14_per_cm2": {"Ga": 3.63}, "method": "Learned potentials made this structure. NEP89 quenched the two films, and PET-MAD relaxed them, and then, with every mass set to 25 u, melted the middle of the stack at 5000 K, held it at 3200 K for 4.5 ps, cooled it to 1400 K in 9 ps and then to 100 K, and relaxed it. r²SCAN at 500 eV (PAW, Γ point, dipole correction) then relaxed it for up to 12 steps, towards 0.12 eV/Å. Atoms tagged 0 stayed where the potentials put them, and those tagged 2 moved as one body. The undoped stacks' and crystalline oxides' values were calculated beforehand in the DFT code, with the same PAW files. A threshold shift is the vacuum step of a blank, which is the same stack with a layer of HfO₂, less this stack's. The blank's layer has as many cations as this one. What HSE06 adds to the blank is taken from a blank with eight. No cell was tested for whether bonds still join the silica to the hafnia.", "check_against_measurements": "At this dose the method failed its check. With La, Al and Y, mean shifts from the blank were 0.165 V off, where predicting no shift gives 0.166, though the three came out in the measured order. From the stack with no layer, which wasn't the check's zero, they were 0.05 V off. The measured values were interpolated or scaled from other doses, and the other elements and quantities are unchecked at this one. No measured shift was compared for Ga.", "limits": "There is no silicon channel, gate metal or fixed charge, and the layer was put at the interface by hand. The potentials have no explicit long-range electrostatics. PET-MAD's energies favour large dipoles more than r²SCAN's do, so it probably exaggerates differences between layers. The slab's free faces can set its gap. The melt's height is fixed by an assumed volume for each oxide, which the added thickness mostly repeats.", "note": "This is one small glass. Its step scatters from glass to glass by 0.6 to 1.2 V, depending on the layer, so only the mean of many is a prediction. A state's shares are as the DFT code divides it among the atoms, and another division would give other shares.", "zero_of_the_shifts": "The blank only adds HfO₂ to HfO₂, which should shift nothing, yet its vacuum step lies 0.21 ± 0.05 V from that of the stack with no layer, for an unknown cause. So the zero of these shifts is unsure by about that much, and those from the blank were mostly more negative than the measured ones.", "threshold_shift_of_all_cells_V": {"mean": 0.1, "standard_error": 0.074, "cells": 126, "mean_from_the_stack_with_no_layer": 0.311}, "r2SCAN": {"vacuum_step_hafnia_less_silica_eV": -1.942, "slab_gap_eV": 4.17, "highest_filled_state_shares": {"Si": 0.01, "O": 0.95, "Hf": 0.03, "Ga": 0.01}, "lowest_empty_state_shares": {"Si": 0.0, "O": 0.4, "Hf": 0.59, "Ga": 0.0}, "threshold_shift_V": 0.586, "largest_force_left_eV_per_angstrom": 0.075, "dopants": {"Ga": {"effective_coordination_number": 4.07, "oxygen_bond_angstrom": 1.86, "share_of_its_oxygens_on_Si": 0.47, "share_of_its_oxygens_on_Hf": 0.6}}, "Si_O_Si_bridges": 41, "oxygens_on_one_Si": 14, "O_O_bonds": 0}, "structure_from_the_learned_potentials": {"cell_angstrom": [10.5, 10.5, 27.0], "elements": "Si Si O O O O Si Si O Si Si Si O O Si O O O O O Si Si Si O Si Si O O Si Si O Si O O O O O Si Si O O O O O O O O O O O Si O Si O O O Si O O O Si O O O O O O O O Si Si O O O O O O O O Hf Hf O Hf Hf O O Hf O O Hf Hf O O O Hf O O O O O O O Hf O O Hf Hf Hf Hf O O Hf Hf O O O Hf Hf O O O O O O Hf O O Hf Hf O O O O Hf O O Hf O O O Hf O Hf O O O Ga O O Ga Ga Ga O O", "tags": "0101000101110111110101010110000011101111000110111011010110100001100110101222221122222221122112121212111111122221122122211121221212122111112211111111111111", "positions_angstrom": [[0.085, 1.847, 6.084], [0.931, 7.995, 9.016], [5.733, 1.923, 8.746], [0.669, 3.202, 13.543], [9.48, 2.924, 5.452], [9.494, 8.159, 6.024], [8.336, 3.964, 6.079], [2.842, 9.625, 13.165], [6.788, 7.422, 5.794], [4.534, 3.134, 11.21], [6.768, 1.995, 9.974], [7.29, 10.126, 11.924], [6.843, 3.628, 5.505], [4.826, 6.783, 11.784], [4.851, 8.262, 11.159], [3.927, 4.384, 12.06], [8.671, 7.799, 10.516], [8.307, 7.838, 16.595], [8.656, 5.58, 5.975], [10.029, 9.801, 14.587], [0.212, 9.227, 6.375], [0.497, 4.782, 13.324], [4.4, 2.756, 8.351], [0.2, 5.114, 11.742], [8.275, 7.118, 6.456], [8.892, 6.728, 9.351], [3.606, 9.116, 11.82], [4.267, 8.167, 5.012], [3.259, 9.254, 5.763], [3.869, 7.798, 8.131], [1.657, 8.867, 5.651], [5.261, 3.991, 5.766], [8.574, 3.748, 12.11], [10.453, 6.709, 8.894], [1.852, 8.527, 13.806], [4.216, 2.88, 5.141], [6.279, 8.888, 11.638], [7.323, 1.096, 14.704], [9.754, 8.611, 11.369], [3.722, 3.151, 9.771], [1.594, 2.156, 5.535], [10.28, 0.24, 5.888], [2.362, 7.375, 8.559], [4.682, 8.11, 9.533], [2.04, 0.518, 13.061], [8.092, 7.309, 8.076], [8.25, 1.817, 9.354], [4.403, 1.776, 12.068], [6.13, 3.269, 10.791], [3.715, 9.208, 7.333], [9.476, 4.382, 10.945], [8.495, 5.338, 10.026], [5.203, 6.975, 5.691], [10.06, 7.884, 12.781], [8.313, 3.641, 7.66], [8.207, 4.092, 16.335], [0.261, 8.425, 14.127], [0.012, 2.103, 7.685], [0.654, 8.665, 10.5], [4.516, 6.73, 7.131], [3.172, 1.799, 5.812], [5.078, 5.465, 5.066], [3.427, 1.845, 7.423], [1.667, 5.748, 13.829], [10.112, 3.454, 9.777], [3.462, 0.288, 5.255], [4.916, 3.97, 7.378], [7.162, 0.038, 13.509], [6.703, 0.772, 11.001], [9.313, 2.744, 8.553], [4.82, 5.527, 12.772], [0.502, 9.185, 7.993], [0.451, 2.476, 18.186], [4.329, 4.298, 20.175], [1.852, 2.543, 21.933], [4.661, 6.048, 21.986], [9.911, 2.541, 21.987], [1.852, 6.046, 21.933], [8.89, 9.954, 11.67], [9.278, 5.962, 16.273], [3.218, 9.545, 20.46], [7.101, 9.547, 21.931], [5.806, 7.794, 21.561], [0.555, 4.29, 21.562], [4.329, 0.796, 20.176], [1.801, 7.796, 19.974], [0.554, 7.792, 21.561], [3.435, 0.773, 16.622], [5.584, 7.948, 16.082], [0.557, 0.791, 21.562], [8.469, 9.544, 20.459], [3.27, 2.452, 14.652], [5.77, 6.074, 17.756], [9.581, 0.793, 20.175], [4.133, 2.866, 16.468], [7.051, 7.792, 19.974], [2.832, 7.651, 16.212], [1.852, 9.543, 21.933], [8.243, 9.676, 18.342], [7.103, 6.047, 21.934], [0.32, 6.256, 17.79], [2.984, 9.413, 18.263], [6.815, 4.305, 17.808], [0.702, 1.378, 15.927], [0.55, 9.583, 17.601], [1.67, 7.705, 17.909], [1.542, 4.435, 17.903], [3.218, 6.048, 20.46], [5.804, 0.794, 21.562], [4.66, 9.544, 21.986], [7.099, 2.543, 21.931], [4.111, 9.305, 16.43], [9.435, 9.423, 16.458], [9.912, 6.042, 21.984], [1.801, 4.295, 19.976], [5.696, 2.437, 17.845], [8.468, 2.541, 20.461], [8.468, 6.042, 20.459], [4.658, 2.548, 21.988], [5.649, 9.692, 17.785], [2.952, 2.713, 18.216], [0.035, 7.578, 15.518], [9.579, 4.29, 20.176], [8.266, 2.411, 18.264], [3.218, 2.547, 20.459], [7.051, 0.794, 19.975], [2.846, 4.537, 16.329], [5.803, 4.296, 21.563], [9.642, 2.615, 16.657], [7.049, 4.296, 19.977], [8.215, 5.916, 18.256], [1.801, 0.797, 19.975], [9.58, 7.793, 20.172], [6.776, 7.813, 17.86], [7.965, 0.488, 16.139], [2.793, 6.066, 18.442], [6.864, 0.79, 17.966], [6.208, 4.824, 13.09], [4.33, 7.796, 20.173], [9.911, 9.542, 21.986], [1.759, 0.871, 17.776], [5.561, 4.256, 16.076], [7.887, 4.273, 13.909], [4.37, 6.092, 14.282], [8.323, 2.335, 14.52], [9.653, 5.242, 14.195], [1.531, 1.82, 14.26], [4.037, 9.95, 14.3], [5.787, 1.549, 15.064], [2.752, 6.028, 15.198], [4.411, 1.295, 13.787], [5.746, 6.117, 15.626], [0.155, 4.274, 16.395], [7.484, 6.036, 15.047]]}, "structure_after_r2SCAN": {"cell_angstrom": [10.5, 10.5, 27.0], "elements": "Si Si O O O O Si Si O Si Si Si O O Si O O O O O Si Si Si O Si Si O O Si Si O Si O O O O O Si Si O O O O O O O O O O O Si O Si O O O Si O O O Si O O O O O O O O Si Si O O O O O O O O Hf Hf O Hf Hf O O Hf O O Hf Hf O O O Hf O O O O O O O Hf O O Hf Hf Hf Hf O O Hf Hf O O O Hf Hf O O O O O O Hf O O Hf Hf O O O O Hf O O Hf O O O Hf O Hf O O O Ga O O Ga Ga Ga O O", "tags": "0101000101110111110101010110000011101111000110111011010110100001100110101222221122222221122112121212111111122221122122211121221212122111112211111111111111", "positions_angstrom": [[0.085, 1.847, 6.084], [0.94, 7.991, 8.998], [5.733, 1.923, 8.746], [0.785, 3.28, 13.445], [9.48, 2.924, 5.452], [9.494, 8.159, 6.024], [8.336, 3.964, 6.079], [2.945, 9.689, 13.043], [6.788, 7.422, 5.794], [4.587, 3.171, 11.172], [6.784, 2.003, 9.956], [7.364, 10.129, 11.859], [6.843, 3.628, 5.505], [4.884, 6.804, 11.674], [4.935, 8.291, 11.079], [4.025, 4.404, 12.068], [8.714, 7.769, 10.522], [8.488, 7.931, 16.494], [8.656, 5.58, 5.975], [10.192, 9.883, 14.486], [0.212, 9.227, 6.375], [0.6, 4.858, 13.216], [4.4, 2.756, 8.351], [0.265, 5.18, 11.644], [8.275, 7.118, 6.456], [8.906, 6.722, 9.33], [3.71, 9.174, 11.715], [4.267, 8.167, 5.012], [3.259, 9.254, 5.763], [3.869, 7.798, 8.131], [1.657, 8.867, 5.651], [5.261, 3.991, 5.766], [8.674, 3.776, 12.092], [10.462, 6.706, 8.868], [1.968, 8.574, 13.665], [4.216, 2.88, 5.141], [6.368, 8.883, 11.572], [7.458, 1.132, 14.593], [9.8, 8.611, 11.332], [3.745, 3.201, 9.762], [1.594, 2.156, 5.535], [10.28, 0.24, 5.888], [2.362, 7.375, 8.559], [4.744, 8.132, 9.474], [2.128, 0.567, 12.948], [8.092, 7.309, 8.076], [8.263, 1.811, 9.348], [4.459, 1.791, 11.986], [6.184, 3.301, 10.76], [3.715, 9.208, 7.333], [9.532, 4.409, 10.9], [8.512, 5.327, 9.993], [5.203, 6.975, 5.691], [10.11, 7.914, 12.758], [8.313, 3.641, 7.66], [8.364, 4.148, 16.185], [0.391, 8.492, 14.033], [0.012, 2.103, 7.685], [0.697, 8.658, 10.482], [4.516, 6.73, 7.131], [3.172, 1.799, 5.812], [5.078, 5.465, 5.066], [3.427, 1.845, 7.423], [1.781, 5.818, 13.703], [10.142, 3.452, 9.753], [3.462, 0.288, 5.255], [4.916, 3.97, 7.378], [7.274, 0.025, 13.452], [6.732, 0.794, 11.0], [9.313, 2.744, 8.553], [4.937, 5.58, 12.69], [0.502, 9.185, 7.993], [0.611, 2.554, 18.056], [4.489, 4.38, 20.028], [2.012, 2.625, 21.786], [4.821, 6.13, 21.84], [10.071, 2.623, 21.84], [2.012, 6.127, 21.787], [8.958, 9.975, 11.582], [9.439, 6.051, 16.154], [3.378, 9.627, 20.313], [7.261, 9.628, 21.784], [5.966, 7.876, 21.414], [0.715, 4.372, 21.416], [4.489, 0.878, 20.029], [1.961, 7.878, 19.827], [0.714, 7.874, 21.414], [3.601, 0.853, 16.507], [5.74, 8.041, 15.952], [0.717, 0.873, 21.416], [8.629, 9.626, 20.313], [3.397, 2.51, 14.538], [5.94, 6.157, 17.611], [9.741, 0.874, 20.028], [4.284, 2.949, 16.329], [7.211, 7.873, 19.827], [2.983, 7.741, 16.068], [2.012, 9.625, 21.786], [8.396, 9.767, 18.213], [7.263, 6.129, 21.787], [0.489, 6.328, 17.679], [3.153, 9.475, 18.125], [6.977, 4.385, 17.661], [0.86, 1.45, 15.8], [0.709, 9.678, 17.502], [1.826, 7.783, 17.766], [1.705, 4.525, 17.765], [3.378, 6.129, 20.313], [5.964, 0.876, 21.415], [4.82, 9.626, 21.84], [7.259, 2.625, 21.785], [4.264, 9.383, 16.303], [9.598, 9.519, 16.36], [10.072, 6.124, 21.838], [1.961, 4.376, 19.83], [5.852, 2.53, 17.711], [8.628, 2.623, 20.314], [8.628, 6.124, 20.313], [4.818, 2.63, 21.841], [5.806, 9.78, 17.658], [3.116, 2.801, 18.076], [0.218, 7.661, 15.442], [9.739, 4.372, 20.029], [8.426, 2.491, 18.124], [3.378, 2.628, 20.313], [7.211, 0.876, 19.829], [2.997, 4.619, 16.185], [5.963, 4.378, 21.416], [9.813, 2.694, 16.525], [7.209, 4.378, 19.83], [8.381, 5.973, 18.117], [1.961, 0.878, 19.828], [9.74, 7.875, 20.026], [6.931, 7.913, 17.715], [8.099, 0.532, 16.018], [2.964, 6.155, 18.293], [7.006, 0.884, 17.827], [6.349, 4.931, 12.999], [4.49, 7.878, 20.026], [10.071, 9.624, 21.84], [1.916, 0.955, 17.637], [5.728, 4.326, 15.922], [7.992, 4.344, 13.87], [4.498, 6.178, 14.184], [8.443, 2.373, 14.405], [9.772, 5.312, 14.106], [1.659, 1.893, 14.121], [4.14, 10.004, 14.185], [5.921, 1.593, 14.958], [2.87, 6.117, 15.061], [4.534, 1.331, 13.699], [5.882, 6.208, 15.503], [0.307, 4.358, 16.279], [7.632, 6.136, 14.98]]}, "run_times": ["melt and quench of 2 cells with the learned potential PET-MAD, 64 runs (154 atoms): 1,950 to 4,652 s each on 4 vCPUs (AMD EPYC, Intel Xeon).", "r²SCAN relaxation, 128 runs (154 atoms): 86 to 663 s each on 16 vCPUs (AMD EPYC, Intel Xeon).", "HSE06 single point, 4 runs (154 atoms): 330 to 685 s each on 16 vCPUs (AMD EPYC, Intel Xeon)."]}